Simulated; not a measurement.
{"formula": "LiYSe2", "space_group": "R-3m", "property": "Seebeck coefficient against doping and temperature", "of": {"carriers": "electrons"}, "method": {"name": "Boltzmann equation at a constant relaxation time, on r²SCAN's bands with spin–orbit coupling", "program": "The DFT code and BoltzTraP2 26.3.1", "known_error": "In our only tests with gaps over 1 eV in r²SCAN, on three oxides and TiCoSb, whose gaps reach 2.2 eV, it fell short of all 14 measured coefficients, typically by a third."}, "notes": ["BoltzTraP2 interpolated the bands from 272 k-points that symmetry leaves distinct, and misses further points near the edges by about 1 meV.", "Each mass is that of one parabolic band with as many electrons and the same conductivity or Seebeck coefficient.", "The values without an axis are for grains of all orientations side by side.", "While one sign of carrier conducts, the coefficient depends on how the relaxation time changes with energy, and not on its length. The second set of values has scattering in proportion to the density of states, which in doped crystals missed measurements by more, nearly always falling short, and sometimes had the wrong sign.", "The highest power factor is sought among the dopings of 10¹⁷ to 10²¹ per cm³ that give the coefficient the carriers' own sign, and leave the Fermi level within 0.5 eV of the gap.", "Doping only moves the Fermi level in the static crystal's bands, which is crude at 10²¹ per cm³. Phonon drag and polarons are left out, and whether the crystal can be so doped or so heated isn't calculated.", "The remaining notes are on the crystal's structure and ground state.", "The gap in r²SCAN is typically 20 to 30% too narrow, by our tests."], "caution": "Some of these results are doubtful; see the notes after them.", "values": {"net_doping_per_cm3": [1e+18, 1e+19, 1e+20, 1e+21], "seebeck_coefficient_microvolt_per_K": {"300 K": [-517, -320, -141, -38], "600 K": [-608, -410, -219, -74], "900 K": [-663, -465, -271, -107]}, "seebeck_coefficient_with_scattering_by_density_of_states_microvolt_per_K": {"300 K": [-465, -271, -103, -18], "600 K": [-556, -359, -172, -39], "900 K": [-608, -410, -218, -61]}, "seebeck_coefficient_by_axis_microvolt_per_K": {"a": {"300 K": [-517, -321, -142, -39], "600 K": [-610, -412, -221, -77], "900 K": [-666, -468, -274, -112]}, "c": {"300 K": [-515, -319, -139, -34], "600 K": [-604, -406, -215, -66], "900 K": [-654, -456, -261, -92]}}, "conductivity_over_relaxation_time_1e18_per_ohm_m_s": {"300 K": [0.06, 0.6, 5.9, 51], "600 K": [0.057, 0.57, 5.6, 50], "900 K": [0.055, 0.55, 5.4, 49]}, "conductivity_over_relaxation_time_by_axis_1e18_per_ohm_m_s": {"a": {"300 K": [0.065, 0.65, 6.4, 57], "600 K": [0.062, 0.62, 6.2, 56], "900 K": [0.06, 0.6, 5.9, 55]}, "c": {"300 K": [0.05, 0.5, 4.9, 39], "600 K": [0.047, 0.47, 4.6, 38], "900 K": [0.044, 0.43, 4.3, 36]}}, "undoped_seebeck_coefficient_microvolt_per_K": {"900 K": -377}, "undoped_seebeck_coefficient_with_scattering_by_density_of_states_microvolt_per_K": {"900 K": -426}, "undoped_seebeck_coefficient_by_axis_microvolt_per_K": {"a": {"900 K": -540}, "c": {"900 K": -57}}, "undoped_conductivity_over_relaxation_time_1e18_per_ohm_m_s": {"900 K": 8.3e-05}, "undoped_conductivity_over_relaxation_time_by_axis_1e18_per_ohm_m_s": {"a": {"900 K": 8.2e-05}, "c": {"900 K": 8.4e-05}}, "undoped_carriers_of_each_sign_per_cm3": {"900 K": 1000000000000000.0}, "fermi_level_above_the_conduction_band_bottom_eV": {"300 K": [-0.09, -0.03, 0.05, 0.28], "600 K": [-0.24, -0.12, 0.02, 0.27], "900 K": [-0.4, -0.22, -0.03, 0.25]}, "conductivity_mass_in_electron_masses": {"300 K": [0.47, 0.47, 0.48, 0.55], "600 K": [0.49, 0.49, 0.5, 0.56], "900 K": [0.52, 0.52, 0.52, 0.58]}, "seebeck_mass_in_electron_masses": {"300 K": [1.2, 1.2, 1.2, 1.3], "600 K": [1.2, 1.2, 1.2, 1.3], "900 K": [1.2, 1.2, 1.2, 1.3]}, "highest_power_factor_over_relaxation_time_1e10_W_per_m_K2_s": {"300 K": 12, "600 K": 32, "900 K": 57}, "doping_at_that_power_factor_per_cm3": {"300 K": 1e+20, "600 K": 3e+20, "900 K": 6e+20}, "seebeck_coefficient_at_that_power_factor_microvolt_per_K": {"300 K": -134, "600 K": -138, "900 K": -136}, "gap_of_these_bands_eV": 1.89}, "structure": {"cell": {"a": 4.063, "c": 19.479}, "sites": [["Li", "3a", 0, 0, 0], ["Y", "3b", 0, 0, 0.5], ["Se", "6c", 0, 0, 0.2506]], "relaxed_in": "r²SCAN", "starting_structure": "a calculated one from the Materials Project"}, "ground_state": {"method": "r²SCAN", "program": "dft", "energy_above_hull_meV_per_atom": 0, "magnetic_order": "none"}, "notes_on_the_results": {"notes": ["The bands have a gap of 1.89 eV, against a gap of 1.99 eV without spin–orbit coupling.", "Within 0.3 eV of their bottom, the conduction bands have minima at the zone-boundary point k = (0, 0.5, 1) (3 valleys). Here k is in the reciprocal axes of the conventional cell. Valleys with a barrier of under 15 meV between them count as one.", "The undoped values hang on the gap, and the coefficient above all on the assumption that electrons and holes have the same relaxation time. At 900 K they hold only for a perfect crystal, since a real one's defects can outnumber so few carriers. At 900 K the coefficient can be tens of μV/K off, since the sums count no state over 18 kT from the Fermi level. At 300 and 600 K the gap is too wide for the sums to give them.", "The remaining notes are on the crystal's structure and ground state.", "Learned potentials relaxed some other structures of this formula and put them higher, and DFT didn't calculate them, so one may still be lower."]}, "run_times": {"this_property": ["r²SCAN+SOC single point with band energies (4 atoms, 108 k-points, bands at 58 k-points): 16 s on 4 vCPUs (Intel Xeon).", "r²SCAN+SOC single point with band energies, 2 runs (4 atoms, 108 k-points): 7 s (bands at 137 k-points) and 7 s (bands at 117 k-points) on 16 vCPUs (AMD EPYC).", "BoltzTraP2, band interpolation and Boltzmann transport (4 atoms, 4 bands, 272 irreducible k-points): 5 s on 4 vCPUs (AMD EPYC).", "BoltzTraP2, band interpolation and search for valleys (4 atoms, 4 bands, 272 irreducible k-points): 3 s on 4 vCPUs (AMD EPYC).", "Together these used 5.3 vCPU-minutes."]}}